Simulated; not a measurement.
{"material": "amorphous Si₆₄Li₁₉Mg₁₇ oxide", "family": "silicate glasses and oxynitrides", "design": {"base": "Si", "second": "Li", "second_percent": 19, "third": "Mg", "third_percent": 17, "fourth": null, "fourth_percent": 0, "nitrogen": 0}, "nominal_atomic_percent": {"Li": 7.47, "Mg": 6.68, "O": 60.71, "Si": 25.15}, "method": "One cell of this glass, which learned potentials quenched from the melt and DFT then relaxed. One cell's values scatter about the glass's. Springs kept the hot anions from pairing. So fast a quench leaves more disorder than a real glass has, and the composition may really crystallise or unmix. VASP then calculated the cells in r²SCAN+rVV10 at one k-point, without spin. A cell counts as relaxed if no force is over 0.15 eV/Å. A learned potential proposes how the ions follow a strain or a field, and directions in which it slides are pinned. That can leave one cell's modulus a fifth too high. The moduli are Voigt's averages, an upper bound. Neighbours are counted within 1.32 times the cation's usual distance to its three nearest anions, and their means are over the cations. The mean bond length averages each kind of bond's median. The formation energy is from the elements' crystals and molecules, whose runs had their own cutoff and k-meshes, with no correction. The electrons' responses are plain r²SCAN's. The spectrum is of independent electrons on a finer mesh, with the empty bands raised by HSE06's shift. Tauc's line is fitted where α is 30,000 to 200,000 per cm, and no gap is given where it ends well below the cells' lowest transitions. The index is at 633 nm, from ε∞ in a finite field, with that spectrum's dispersion.", "check_against_measurements": {"summary": "Against measurements on dense films and bulk glasses of oxides and oxynitrides, this method's mean error, and its root-mean-square error in a change, were: density 1% low and 5% (45 cases); Young's modulus 18% low and 21% (29 cases); index 1% high and 3% (34 cases); dielectric constant κ 3% low and 37% (76 cases); Tauc gap 13% low and 23% (31 cases, and 1 with no value). Over amorphous materials of all sorts, they were 1% high and 2% for 50 bond lengths, and 1% high and 13% for 53 coordination numbers. No formation energy or thermal conductivity was compared.", "properties": {"density": {"bar": "met", "least_change_taken_as_resolved": "12%"}, "Young's modulus": {"bar": "missed, with an error in a change of 21% (23% among films), against a bar of 11% and 64% for predicting no change", "least_change_taken_as_resolved": "26%"}, "refractive index": {"bar": "missed, with an error in a change of 4.1% among films, against a bar of 3.5% and 19% for predicting no change", "least_change_taken_as_resolved": "7%"}, "dielectric constant κ": {"bar": "missed, with an error in a change of 37% (45% among films), against a bar of 15% and 90% for predicting no change", "least_change_taken_as_resolved": "57%"}, "Tauc gap": {"bar": "missed, with an error in a change of 23%, against a bar of 9% and 39% for predicting no change", "least_change_taken_as_resolved": "26%"}, "mean bond length": {"bar": "missed, with an error in a change of 2.7% among films, against a bar of 2% and 22% for predicting no change", "least_change_taken_as_resolved": "4%"}, "mean coordination number": {"bar": "missed, with an error in a change of 13% (15% among films), against a bar of 10% and 69% for predicting no change", "least_change_taken_as_resolved": "17%"}}}, "atoms_in_the_cell": {"Li": 8, "Mg": 7, "O": 63, "Si": 26}, "density_g_per_cm3": 2.452, "youngs_modulus_gpa": 77.815, "mean_coordination": 4.122, "mean_bond_length_angstrom": 1.782, "formation_energy_ev_per_atom": -2.901, "bulk_modulus_gpa": 50.484, "shear_modulus_gpa": 31.299, "failures": [], "structure_from_the_learned_potential": {"cubic_cell_side_angstrom": 11.026, "positions_angstrom": {"Li": [[4.593, 10.5, 0.516], [5.532, 4.125, 0.838], [7.783, 5.392, 1.702], [3.343, 2.864, 4.805], [9.819, 1.676, 4.573], [5.869, 9.704, 5.788], [7.204, 4.986, 8.146], [0.653, 8.665, 0.998]], "Mg": [[3.013, 0.304, 6.777], [5.275, 3.227, 8.986], [0.784, 2.962, 2.177], [0.315, 10.296, 6.765], [10.5, 5.426, 11.012], [2.584, 2.666, 8.327], [3.539, 8.732, 9.977]], "O": [[6.872, 7.552, 9.709], [10.472, 4.387, 1.717], [5.931, 8.226, 2.703], [1.855, 9.634, 10.507], [6.7, 0.343, 8.469], [0.357, 5.66, 3.91], [0.43, 2.842, 7.87], [4.76, 7.207, 5.097], [2.009, 3.603, 3.703], [4.411, 6.786, 9.481], [9.043, 8.883, 10.57], [10.785, 1.398, 2.838], [3.257, 0.607, 3.97], [8.982, 3.798, 7.198], [10.827, 0.952, 6.041], [3.613, 1.211, 1.467], [9.162, 7.466, 8.382], [2.973, 6.831, 7.475], [5.133, 2.249, 3.617], [3.633, 4.347, 8.404], [9.596, 10.537, 4.15], [1.609, 10.882, 8.155], [10.186, 10.038, 1.585], [8.747, 6.254, 10.875], [8.422, 8.144, 4.338], [10.528, 4.85, 9.209], [9.46, 6.394, 5.941], [9.353, 2.445, 9.406], [7.582, 9.813, 1.584], [3.755, 6.798, 2.722], [4.522, 2.933, 10.79], [4.2, 8.595, 0.742], [8.099, 1.418, 6.473], [8.64, 0.426, 10.927], [7.097, 6.026, 5.133], [8.982, 5.952, 3.211], [3.492, 9.14, 3.771], [0.537, 7.311, 7.162], [9.93, 8.993, 6.203], [6.483, 3.373, 7.454], [1.988, 3.228, 0.743], [2.162, 7.331, 4.981], [6.234, 4.908, 9.776], [7.075, 10.133, 4.237], [7.74, 9.924, 6.477], [11.009, 6.875, 1.477], [5.412, 5.881, 7.165], [9.3, 0.003, 8.364], [7.389, 3.239, 4.905], [0.065, 0.528, 10.197], [5.076, 4.504, 4.803], [2.482, 1.34, 10.084], [1.924, 10.157, 5.652], [5.39, 10.845, 2.436], [1.7, 5.068, 6.04], [4.605, 10.308, 9.66], [4.697, 10.362, 6.985], [6.55, 4.168, 2.477], [5.605, 6.366, 0.823], [1.108, 10.125, 3.135], [4.316, 1.554, 8.183], [11.019, 3.335, 5.275], [2.264, 2.129, 6.354]], "Si": [[2.368, 10.251, 4.145], [10.675, 10.849, 2.933], [4.067, 5.848, 8.139], [8.851, 10.036, 0.65], [3.508, 7.568, 4.131], [10.069, 3.571, 8.44], [10.53, 5.783, 2.539], [8.506, 7.491, 9.913], [7.684, 2.985, 6.52], [5.863, 6.383, 10.223], [5.066, 0.104, 8.369], [9.614, 0.89, 9.721], [6.53, 9.731, 2.784], [6.133, 3.568, 3.87], [8.573, 9.596, 5.037], [1.792, 6.641, 6.401], [0.637, 2.246, 6.336], [9.968, 7.54, 6.975], [8.52, 6.582, 4.633], [4.829, 7.531, 1.709], [1.547, 11.02, 9.763], [1.064, 4.426, 4.667], [7.94, 0.161, 7.475], [4.387, 1.018, 2.867], [3.152, 2.284, 0.274], [5.558, 5.875, 5.54]]}}, "structure_relaxed_by_dft": {"cubic_cell_side_angstrom": 10.998, "positions_angstrom": {"Li": [[4.543, 10.469, 0.535], [5.562, 4.091, 0.809], [7.761, 5.403, 1.657], [3.341, 2.848, 4.794], [9.761, 1.681, 4.55], [5.848, 9.599, 5.787], [7.215, 4.953, 8.135], [0.666, 8.667, 0.981]], "Mg": [[3.014, 0.298, 6.755], [5.257, 3.199, 8.956], [0.784, 2.966, 2.158], [0.313, 10.271, 6.761], [10.481, 5.411, 10.976], [2.575, 2.652, 8.294], [3.527, 8.693, 9.954]], "O": [[6.852, 7.54, 9.676], [10.45, 4.38, 1.702], [5.91, 8.194, 2.719], [1.84, 9.597, 10.487], [6.683, 0.351, 8.459], [0.363, 5.661, 3.892], [0.427, 2.836, 7.844], [4.744, 7.201, 5.102], [2.009, 3.596, 3.681], [4.401, 6.758, 9.478], [9.024, 8.868, 10.535], [10.763, 1.41, 2.824], [3.247, 0.605, 3.986], [8.951, 3.794, 7.176], [10.79, 0.943, 6.017], [3.569, 1.224, 1.488], [9.142, 7.446, 8.36], [2.973, 6.824, 7.466], [5.12, 2.245, 3.622], [3.611, 4.333, 8.398], [9.566, 10.526, 4.133], [1.603, 10.868, 8.139], [10.157, 10.02, 1.578], [8.716, 6.234, 10.853], [8.412, 8.13, 4.311], [10.509, 4.872, 9.16], [9.448, 6.375, 5.915], [9.337, 2.465, 9.397], [7.553, 9.769, 1.578], [3.743, 6.752, 2.723], [4.527, 2.903, 10.765], [4.183, 8.554, 0.745], [8.081, 1.405, 6.446], [8.602, 0.442, 10.906], [7.084, 6.021, 5.117], [8.962, 5.938, 3.184], [3.482, 9.114, 3.751], [0.54, 7.299, 7.159], [9.906, 8.974, 6.179], [6.456, 3.356, 7.424], [1.98, 3.259, 0.716], [2.148, 7.316, 4.968], [6.224, 4.88, 9.758], [7.053, 10.111, 4.235], [7.72, 9.88, 6.475], [10.997, 6.869, 1.449], [5.407, 5.863, 7.163], [9.283, 0.015, 8.35], [7.376, 3.236, 4.881], [0.065, 0.54, 10.194], [5.06, 4.501, 4.792], [2.482, 1.332, 10.07], [1.913, 10.109, 5.652], [5.366, 10.818, 2.422], [1.699, 5.055, 6.029], [4.585, 10.274, 9.647], [4.689, 10.318, 6.968], [6.534, 4.169, 2.464], [5.622, 6.343, 0.834], [1.107, 10.1, 3.12], [4.293, 1.541, 8.156], [10.982, 3.335, 5.251], [2.26, 2.124, 6.322]], "Si": [[2.357, 10.218, 4.145], [10.646, 10.83, 2.924], [4.059, 5.831, 8.131], [8.82, 10.015, 0.649], [3.497, 7.545, 4.121], [10.047, 3.578, 8.409], [10.509, 5.781, 2.52], [8.486, 7.476, 9.883], [7.662, 2.971, 6.492], [5.86, 6.362, 10.205], [5.052, 0.093, 8.353], [9.588, 0.904, 9.706], [6.505, 9.702, 2.783], [6.115, 3.568, 3.857], [8.553, 9.579, 5.026], [1.79, 6.629, 6.392], [0.632, 2.238, 6.306], [9.945, 7.52, 6.953], [8.505, 6.568, 4.607], [4.819, 7.493, 1.716], [1.54, 10.994, 9.749], [1.063, 4.423, 4.649], [7.919, 0.155, 7.46], [4.368, 1.019, 2.873], [3.141, 2.289, 0.277], [5.549, 5.867, 5.537]]}}, "run_times": ["melt and quench on the learned potential PET-MAD-S 1.6 (with VASP's single points, to correct its pressure), 6 runs (98 to 104 atoms): 2,556 to 3,080 s each on 4 vCPUs (Intel Xeon).", "r²SCAN+rVV10 relaxation in VASP, 6 runs (98 to 104 atoms): 204 to 648 s each on 16 vCPUs (AMD EPYC, Intel Xeon).", "r²SCAN response to a field in VASP, 4 runs (98 to 102 atoms): 616 to 1,063 s each on 16 vCPUs (AMD EPYC, Intel Xeon).", "r²SCAN response to a field in VASP (again, by damped steps, as the Born charges had missed their sum rule), 3 runs (98 to 102 atoms): 1,027 to 1,929 s each on 16 vCPUs (AMD EPYC, Intel Xeon).", "r²SCAN+rVV10 force constants in VASP, 4 runs (98 to 102 atoms): 356 to 543 s each on 16 vCPUs (AMD EPYC, Intel Xeon).", "r²SCAN+rVV10 elastic constants in VASP, 6 runs (98 to 104 atoms): 788 to 1,278 s each on 16 vCPUs (AMD EPYC, Intel Xeon).", "HSE06 levels in VASP, 4 runs (98 to 102 atoms): 99 to 163 s each on 16 vCPUs (AMD EPYC, Intel Xeon).", "r²SCAN optical spectrum in VASP, 4 runs (98 to 102 atoms): 279 to 637 s each on 16 vCPUs (AMD EPYC, Intel Xeon)."]}